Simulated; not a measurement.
{"formula": "TlSr2Al2F11", "space_group": "I4/mmm", "property": "spin–orbit splittings at the band edges", "method": {"name": "r²SCAN with spin–orbit coupling", "program": "dft", "known_error": "In our tests on 11 semiconductors with no atom heavier than tellurium, r²SCAN's split-off energies were typically 5% under the measured ones (in Carrier and Wei, arXiv:cond-mat/0403409), while its gaps are usually too narrow, and its spin splittings have had only one test against measurement (Sakano et al., arXiv:1205.3005)."}, "notes": ["The bands, and so the gap, were made self-consistent with spin–orbit coupling, with no atom moved.", "The crystal has an inversion, which with time reversal keeps every level twofold, so no band's spins are split.", "Coordinates of k are in the reciprocal axes of the conventional cell.", "The remaining notes are on the crystal's structure and ground state.", "Without spin–orbit coupling, the gap in r²SCAN of a halide of Tl or Pb is typically about 10% too narrow.", "With spin–orbit coupling a gap in r²SCAN is usually too narrow, so it needn't be nearer the real one than the gap without."], "values": {"r²SCAN_gap_without_the_coupling_eV": 6.39, "r²SCAN_gap_with_the_coupling_eV": 6.04, "valence_top_at": "zone-boundary point k = (0.5, 0.5, 0.5)", "conduction_bottom_at": "near k = (0.47, 0, 0)", "valence_spin_splitting_meV": 0, "valence_spin_splitting_coefficient_α_eV_Å": 0, "conduction_spin_splitting_meV": 0, "conduction_spin_splitting_coefficient_α_eV_Å": 0}, "structure": {"cell": {"a": 5.658, "c": 14.346}, "sites": [["Tl", "2a", 0, 0, 0], ["Sr", "4d", 0, 0.5, 0.25], ["Al", "4e", 0, 0, 0.3754], ["F", "2b", 0, 0, 0.5], ["F", "4e", 0, 0, 0.2484], ["F", "16m", 0.2242, 0.2242, 0.3672]], "relaxed_in": "r²SCAN", "starting_structure": "a calculated one, made by putting other elements into a structure from the Materials Project or the Crystallography Open Database and relaxing it with the learned potential PET-OMat"}, "ground_state": {"method": "r²SCAN", "program": "dft", "energy_above_hull_meV_per_atom": 9, "magnetic_order": "none"}, "notes_on_the_results": {"notes": ["Without the coupling, neither edge is a threefold level that lies clear of the other bands, so no split-off energy is given."]}, "run_times": {"this_property": ["r²SCAN+SOC single point with band energies (16 atoms, 36 k-points, with a search for the band edges over many further k-points): 13 s on 16 vCPUs (Intel Xeon)."]}}